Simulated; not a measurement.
{"title": "Diffusion of Mn through RhAl, by Al vacancies", "series": ["Guests in RhAl, on the Al site", "Mn in intermetallic compounds, on a host atom's site"], "method": "Plane-wave PAW DFT in our DFT code, in a neutral periodic cell of the ideal crystal, of fixed size, at 0 K, with no zero-point energy or spin–orbit coupling. The learned potential PET-OMat-S 1.0 proposed starting structures, and gives none of the values. r²SCAN relaxed them with quicker settings: a 2×2×2 k-mesh, a smearing of 0.2 eV, coarser grids, larger cores for a host's late metals, and plane waves that fade out around 390 eV. r²SCAN's energies are single points at those structures, on a 8×8×8 mesh (interpolated from a coarser one) with that cutoff at 510 eV and a search for lower electronic and magnetic states, and are extrapolated from a smearing of 0.1 eV to none. PBEsol, RPBE and optB86b-vdW gave single points on the coarse mesh, with spin only where r²SCAN has moments and with those structures stretched to each one's own lattice, and take r²SCAN's correction for the mesh.", "search": "The potential found 14 forms and tried 50 paths between them. r²SCAN then made 17 relaxations, screened the saddles that could matter by single points, and made 7 climbing-image elastic bands, from bent starts. No saddle's vibrations were calculated. The search allows one vacancy, within 5.4 Å of the guest, and at most one host atom on a wrong site, so it leaves out clusters of vacancies. This is diffusion through the perfect lattice, while in a real film grain boundaries are often much faster.", "definitions": "The migration barrier is the highest saddle of the lowest path found on which the guest can travel without end, over the defect's lowest form. The pair has to travel as a whole, so the vacancy must also get round the guest, or leave it and come back. A binding energy is positive where the two attract. The activation energies are the highest saddle over the lone guest on its site, with and without the cost of making the vacancy, and hold at low temperature while few guests are paired. But where a vacancy costs less than the binding energy, most guests on these sites are paired in equilibrium, so the one with equilibrium vacancies counts from the pair, and equals the migration barrier. Clusters aren't allowed for. A guest that prefers another sort of site has to pay that difference too. A removed host atom goes to a reservoir at either of two limits. Each is where the host meets that pure element (face-centred cubic Rh; face-centred cubic Al) or, if that comes first, where the other element's vacancies cost nothing. Each method has its own limits, which are named as in r²SCAN. These are outer bounds, which ignore antisites, the host's other compounds and any that the guest would form. A relaxation volume is by how much the defect would swell a free crystal, and directions are on the conventional cell's three axes.", "known_errors": "Against measurements, the main method's activation energies with equilibrium vacancies, taken at a pure element's chemical potential or midway between the two and not at these records' narrower limits, were 51% off on average (2.25 eV, and at worst 101% too high, for Mo in MoSi₂) for 10 cases in TiC, ZrC, NbC, NiAl, MoSi₂, TiSi₂, CoSi₂ and TiN, and 9 were too high. That misses our mark for the values. The other functionals erred alike. The cell's size and the search's limits explain a part. The rest, which wasn't tested, is probably that real samples are off stoichiometry, and diffuse by clusters of defects or along boundaries. So diffusion in a real film may be many decades faster. The barrier wasn't checked apart from the other terms. In tests, a final mesh 1.6 times as dense moved 9 barriers by 0.01 eV on average (0.4% of their size, and 0.03 eV at most), and 21 vacancies' formation energies by 0.03 eV on average (1.4% of their size, and 0.13 eV at most). Cells of twice the size moved 14 barriers by 0.09 eV on average (3.0% of their size, and 0.39 eV at most), and 12 vacancies' formation energies by 0.07 eV on average (2.3% of their size, and 0.29 eV at most). VASP in our DFT code's place moved 7 barriers by 0.01 eV on average (0.3% of their size, and 0.02 eV at most), and 4 vacancies' formation energies by 0.01 eV on average (0.3% of their size, and 0.02 eV at most). The search can miss a lower path or form. Of 53 routes that a test searched again, twice as hard and with other potentials, 4 ended with a saddle or a resting form over 0.1 eV lower, and 2 with one that much higher, by up to 23% of the barrier. Binding energies are less sure in proportion. The denser mesh moved 7 of them by 0.03 eV on average (9% of their size, and 0.06 eV at most), and the larger cells moved 10 by 0.04 eV (10%, and 0.14 eV at most).", "host": {"name": "RhAl", "structure": "CsCl type", "space_group": "Pm-3m (221)", "r²SCAN lattice constants, Å": [2.979, 2.979, 2.979], "r²SCAN bulk modulus, GPa": 213, "supercell": "108 sites, at least 12.64 Å from their images", "formation energy, eV per atom": {"r²SCAN": -1.16, "PBEsol": -1.09, "RPBE": -1.06, "optB86b-vdW": -1.07}, "r²SCAN mean Bader charges, e": {"Rh": -2.15, "Al": 2.15}, "r²SCAN chemical potentials, in eV from the pure elements'": {"Rh-rich (where Al vacancies cost nothing)": {"Rh": -0.2, "Al": -2.13}, "Al-rich (where Rh vacancies cost nothing)": {"Rh": -1.99, "Al": -0.34}}}, "values": {"migration barrier, eV": {"r²SCAN": 2.6, "PBEsol": 2.7, "RPBE": 2.38, "optB86b-vdW": 2.54}, "vacancy's formation energy, eV": {"against pure Al": {"r²SCAN": 2.13, "PBEsol": 2.22, "RPBE": 1.89, "optB86b-vdW": 2.02}, "Rh-rich (where Al vacancies cost nothing)": {"r²SCAN": 0.0, "PBEsol": 0.05, "RPBE": 0.0, "optB86b-vdW": 0.0}, "Al-rich (where Rh vacancies cost nothing)": {"r²SCAN": 1.78, "PBEsol": 1.98, "RPBE": 1.59, "optB86b-vdW": 1.73}}, "activation energy with equilibrium vacancies, eV": {"Rh-rich (where Al vacancies cost nothing)": {"r²SCAN": 2.68, "PBEsol": 2.82, "RPBE": 2.46, "optB86b-vdW": 2.61}, "Al-rich (where Rh vacancies cost nothing)": {"r²SCAN": 4.46, "PBEsol": 4.75, "RPBE": 4.04, "optB86b-vdW": 4.34}}, "binding energy of the lowest pair, eV": {"r²SCAN": -0.08, "PBEsol": -0.07, "RPBE": -0.07, "optB86b-vdW": -0.07}, "activation energy at a fixed concentration of vacancies, eV": {"r²SCAN": 2.68, "PBEsol": 2.77, "RPBE": 2.46, "optB86b-vdW": 2.61}, "r²SCAN binding energy of a pair 5.16 Å apart, eV": -0.08, "the path's highest hop that moves the guest": {"in which": "the guest moves 2.88 Å", "its top over the lowest pair, eV": {"r²SCAN": 2.6, "PBEsol": 2.7, "RPBE": 2.38, "optB86b-vdW": 2.54}}, "directions": "That barrier is for travel in all three dimensions.", "agreement": "r²SCAN, PBEsol, RPBE and optB86b-vdW put the migration barrier from 2.38 to 2.70 eV, a spread of 12% of r²SCAN's value."}, "rates": {"about": "Each is log₁₀ of a rate in s⁻¹, as ν exp(−E/kT) with that functional's energy. ν is 5.1 THz, the frequency in a sine-shaped well of the limiting hop's r²SCAN height, length and mass. That leaves out the entropy and the number of equivalent hops, which can add two or more decades, and an error of 0.1 eV is 0.75 decades at 400 °C.", "one pair's passages over the highest saddle": {"100 °C": {"r²SCAN": -22.4, "PBEsol": -23.7, "RPBE": -19.5, "optB86b-vdW": -21.6}, "400 °C": {"r²SCAN": -6.8, "PBEsol": -7.5, "RPBE": -5.1, "optB86b-vdW": -6.3}, "800 °C": {"r²SCAN": 0.5, "PBEsol": 0.0, "RPBE": 1.5, "optB86b-vdW": 0.8}}}, "the lowest form, in r²SCAN": {"form": "The guest is on a site of Al, 0.02 Å from its centre. Empty site: Al (5.1 Å from the guest).", "guest's nearest atoms' distances, Å": {"Rh": [2.6, 2.62, 2.62, 2.62, 2.63, 2.63, 2.63, 2.64], "Al": [2.94, 2.95, 2.95, 2.97, 2.97, 2.97]}, "guest's Bader charge, e": 0.85, "guest's Bader volume, Å³": 9.9, "guest's moment, μB": 3.91, "relaxation volume, Å³": -4.6, "atoms around the guest (x y z from it, Å)": "Rh 1.50 -1.50 1.50; Rh 1.50 1.53 1.50; Rh -1.53 -1.50 1.50; Rh 1.50 -1.50 -1.53; Rh 1.50 1.52 -1.53; Rh -1.52 1.52 1.50; Rh -1.52 -1.50 -1.53; Rh -1.52 1.52 -1.52; Al 0.00 0.00 2.94; Al 2.95 0.00 0.00; Al 0.00 -2.95 0.00; Al -2.97 0.01 -0.01; Al -0.01 2.97 -0.01; Al -0.01 0.01 -2.97"}, "the highest saddle, in r²SCAN": {"on a hop in which": "the guest moves 2.88 Å", "guest's nearest atoms' distances, Å": {"Rh": [2.37, 2.37, 2.37, 2.38]}, "guest's Bader charge, e": 0.87, "guest's Bader volume, Å³": 12.2, "guest's moment, μB": 4.13, "relaxation volume, Å³": 2.9, "atoms around the guest (x y z from it, Å)": "Rh 1.67 0.00 -1.68; Rh 1.67 0.00 1.68; Rh -1.68 0.00 -1.68; Rh -1.68 0.00 1.68; Al 2.94 -1.47 0.00; Al 2.94 1.47 0.00; Al -0.01 1.47 -2.94; Al -0.01 -1.47 -2.94; Al -0.01 1.47 2.94; Al -0.01 -1.47 2.94; Al -2.95 1.47 0.00; Al -2.95 -1.47 0.00"}, "path": {"about": "Energies here are r²SCAN's with the quicker settings, over form A, which is the lowest with the final ones. These hops can be repeated without end, and each round advances the guest by 2.11 Å along [1 1 0] on average.", "forms": {"A": {"energy, eV": 0.0, "form": "The guest is on a site of Al, 0.02 Å from its centre. Empty site: Al (5.1 Å from the guest)."}, "B": {"energy, eV": 0.0, "form": "The guest is on a site of Al, 0.01 Å from its centre. Empty site: Al (4.2 Å from the guest)."}, "C": {"energy, eV": 0.14, "form": "The guest is on a site of Al, 0.05 Å from its centre. Empty site: Al (2.9 Å from the guest)."}}, "hops": [{"from": "A", "to": "B", "in which": "an atom of Al moves 2.87 Å", "top, eV": 2.22}, {"from": "B", "to": "C", "in which": "an atom of Al moves 2.86 Å", "top, eV": 2.2}, {"from": "C", "to": "C", "in which": "the guest moves 2.88 Å", "top, eV": 2.6}, {"from": "C", "to": "B", "in which": "an atom of Al moves 2.86 Å", "top, eV": 2.2}, {"from": "B", "to": "A", "in which": "an atom of Al moves 2.87 Å", "top, eV": 2.22}]}, "run_times": ["r²SCAN relaxation of the perfect supercell, in our DFT code (108 atoms): 87 s on 16 vCPUs (AMD EPYC).", "r²SCAN single points at the full cutoff, on the fine mesh with a search for lower electronic states, and on the coarse mesh, in our DFT code, 5 runs (107 to 108 atoms): 32 to 50 s each on one H100.", "single points in PBEsol, RPBE, optB86b-vdW, in our DFT code, 4 runs (107 to 108 atoms): 10 to 37 s each on one H100.", "relaxations of a reference crystal or molecule in each functional, in our DFT code, 8 runs (1 to 2 atoms): 6 to 33 s each on 8 vCPUs (AMD EPYC, Intel Xeon).", "a search for forms and paths with the learned potential PET-OMat-S 1.0, which only proposes structures (107 atoms): 477 s on 8 vCPUs (Intel Xeon).", "a stretch of the search for the lowest path, which is many r²SCAN relaxations and elastic bands, in our DFT code (107 atoms): 224 s on one H100.", "a search for single sites' forms with the learned potential PET-OMat-S 1.0, which only proposes structures, 2 runs (107 to 108 atoms): 68 to 154 s each on 4 vCPUs (AMD EPYC, Intel Xeon).", "r²SCAN relaxations of one site, in our DFT code, 2 runs (107 to 108 atoms): 57 to 144 s each on 8 vCPUs (AMD EPYC, AMD EPYC 9755)."]}